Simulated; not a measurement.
{"formula": "HgSe0.238Te0.762", "space_group": "P3_221", "property": "random alloy", "of": {"alloy": "HgSe1-xTex", "x": 0.762}, "method": {"name": "r²SCAN+rVV10 on a special quasirandom cell of 84 atoms, at 0 K and without the entropy of mixing; the gap is HSE06's without spin–orbit coupling, self-consistent on one k-point, plus what a dense mesh adds in the end members, and with degenerate band edges averaged", "program": "The DFT code, and icet 4.0 for the arrangement", "known_error": "In our tests on 150 semiconductors to which it gave 1 to 4 eV, HSE06 missed the measured gap by 0.3 eV on average, and was up to about 1 eV too narrow in ionic ones; in 15 alloys, mostly of tetrahedral semiconductors, its bowing was 0.2 eV off on average."}, "notes": ["The distances are means over each shared site's 2 nearest atoms.", "Coordinates of k are in the reciprocal axes of the conventional cell."], "structure": {"cell": {"a": 4.507, "c": 10.165}, "sites": [["Hg", "3a", 0.3272, 0, "2/3"], [{"Se": 0.238, "Te": 0.762}, "3b", 0.4747, 0, "1/6"]], "relaxed_in": "r²SCAN+rVV10", "starting_structure": "one between the relaxed HgSe and HgTe, both begun in the structure of HgSe, which is a calculated one from the Materials Project"}, "values": {"band_gap_eV": 1.08, "band_gap_with_spin_orbit_eV": 1.02, "gap_type": "indirect", "valence_top_at": "near k = (0.04, 0, 0.44)", "conduction_bottom_at": "Γ", "least_direct_gap_eV": 1.24, "gaps_to_the_conduction_edge_at_other_points_eV": {"M": 1.25}, "bowing_at_this_x_eV": 0.11, "end_members_gaps_in_this_structure_eV": {"HgSe": 1.42, "HgTe": 1.0}, "mixing_energy_meV_per_atom": 7.2, "interaction_parameter_eV_per_shared_site": 0.079, "formation_energy_eV_per_atom": -0.169, "density_g_per_cm3": 8.82, "volume_Å3_per_atom": 29.8, "volume_above_vegards_law_percent": 0.5, "mean_nearest_neighbour_distances_Å": {"Hg–Se": 2.56, "Hg–Te": 2.71}}, "ground_state": {"method": "r²SCAN+rVV10", "program": "dft", "energy_above_hull_meV_per_atom": 14}, "notes_on_the_results": {"notes": ["The gap with spin–orbit coupling is HSE06's, less the 0.06 eV that the coupling takes from r²SCAN+rVV10's gap in this cell.", "Among measured and predicted phases the hull is of HgTe (F-43m) and HgSe (P3_221), and lies 7 meV per atom below the end members in this structure, from which the mixing energy is taken.", "The structure is the supercell's average, in HgSe's symmetry, and the atoms lie up to 0.21 Å from its sites. A learned potential took the relaxation's first steps, and DFT finished it.", "The formation energy is relative to solid Hg, trigonal Te and trigonal Se.", "The HgSe on the hull lies 24 meV per atom below its usual form, which is in space group F-43m (COD 9000047)."]}, "run_times": {"this_property": ["r²SCAN+rVV10 single point, 2 runs (6 atoms): 5 s (50 k-points) and 15 s (75 k-points, spin-polarised) on 4 vCPUs (AMD EPYC).", "r²SCAN+rVV10 relaxation (6 atoms, 75 k-points, 7 steps): 17 s on 4 vCPUs (AMD EPYC).", "r²SCAN+rVV10 relaxation (6 atoms, 243 k-points, 5 steps): 5 s on 16 vCPUs (AMD EPYC).", "r²SCAN+rVV10 single point with band energies, 4 runs (6 atoms, 81 k-points): from 11 s (bands at 9 k-points) to 22 s (bands at 69 k-points) on 4 vCPUs (AMD EPYC), summing to 61 s.", "r²SCAN+rVV10+SOC single point with band energies (6 atoms, 50 k-points, bands at 9 k-points): 17 s on 4 vCPUs (AMD EPYC).", "The learned potential PET-MAD, first guess at the structure, which DFT may not use (6 atoms): 9 s on 4 vCPUs (AMD EPYC).", "r²SCAN+rVV10 single point, 4 runs (6 atoms): from 13 s (75 k-points, spin-polarised) to 21 s (112 k-points) on 4 vCPUs (Intel Xeon), summing to 70 s.", "r²SCAN+rVV10 relaxation, 2 runs (6 atoms): 25 s (75 k-points, 7 steps) and 26 s (144 k-points, 6 steps) on 4 vCPUs (Intel Xeon).", "r²SCAN+rVV10 relaxation, 2 runs: 10 s (6 atoms, 243 k-points, 2 steps) and 6.8 min (84 atoms, 2×2×2 k-mesh, 8 steps) on 16 vCPUs (Intel Xeon).", "r²SCAN+rVV10 single point with band energies, 6 runs (6 atoms): from 8 s (14 k-points, bands at 5 k-points) to 36 s (144 k-points, bands at 113 k-points) on 4 vCPUs (Intel Xeon), summing to 85 s.", "r²SCAN+rVV10 single point with band energies (84 atoms, 1 k-point, bands at 6 k-points): 2.8 min on 16 vCPUs (Intel Xeon).", "The learned potential PET-MAD, relaxations of the shaken end members, with the choice of their supercell (84 atoms): 38 s on 4 vCPUs (Intel Xeon).", "HSE06 single point with band energies, 4 runs (6 atoms, bands at 5 k-points): from 32 s (14 k-points) to 72 s (144 k-points) on 16 vCPUs (Intel Xeon), summing to 3.9 min.", "icet and the learned potential PET-MAD, search for a special quasirandom structure, and its relaxation to start DFT from (84 atoms): 71 s on 4 vCPUs (AMD EPYC).", "r²SCAN+rVV10+SOC single point with band energies, 2 runs (6 atoms, 14 k-points, bands at 5 k-points): 22 to 23 s each on 4 vCPUs (Intel Xeon).", "r²SCAN+rVV10+SOC single point with band energies (84 atoms, 1 k-point, bands at 2 k-points): 5.7 min on 16 vCPUs (Intel Xeon).", "HSE06 single point with unfolded bands (84 atoms, 1 k-point, bands at 3 k-points): 1.7 h on 32 vCPUs (Intel Xeon).", "Together these used 62 vCPU-hours.", "Of these, the runs added for a random alloy's supercell (methods run: r²SCAN+rVV10, a learned potential, HSE06, r²SCAN+rVV10+SOC) used 62 vCPU-hours.", "A calculation may also rest on runs that weren't added for it.", "Its runs, timed or not, include those on its pure end members."]}}